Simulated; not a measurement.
{"formula": "MnCr2V3(PO4)6", "space_group": "P1", "property": "a calculation that gave no result", "of": {"calculation": "small strains"}, "method": {"name": "small strains, for the crystal as relaxed in r²SCAN+U (U = 1.7 eV on Mn, 1 eV on Cr and 1 eV on V)", "program": "The DFT code for the ground state"}, "notes": ["The remaining notes are on the crystal's structure and ground state.", "In our tests on oxides, the gap in r²SCAN with a U missed measured ones by 0.5 eV on average, and was about as often too wide as too narrow.", "r²SCAN+U can choose the wrong magnetic order, or give one to a crystal that really has none.", "With a U, an order of the d orbitals can distort a crystal far more than it really does."], "caution": "The crystal's structure or ground state is in some doubt; see the notes after the results.", "structure": {"cell": {"a": 8.283, "b": 8.286, "c": 8.292, "alpha": 62.56, "beta": 62.38, "gamma": 62.4}, "sites": [["Mn", "1a", 0, 0, 0], ["Cr", "1a", 0.1482, 0.1469, 0.1483], ["Cr", "1a", 0.6474, 0.6439, 0.6484], ["V", "1a", 0.289, 0.2908, 0.2889], ["V", "1a", 0.5018, 0.4995, 0.5042], ["V", "1a", 0.7902, 0.7883, 0.7953], ["P", "1a", 0.101, 0.6937, 0.4006], ["P", "1a", 0.2004, 0.5954, 0.8989], ["P", "1a", 0.4005, 0.0994, 0.6957], ["P", "1a", 0.5979, 0.897, 0.2041], ["P", "1a", 0.6934, 0.3972, 0.1018], ["P", "1a", 0.9001, 0.2003, 0.5985], ["O", "1a", 0.0404, 0.6447, 0.8273], ["O", "1a", 0.0519, 0.2143, 0.3924], ["O", "1a", 0.0984, 0.8937, 0.2547], ["O", "1a", 0.1434, 0.5395, 0.3248], ["O", "1a", 0.1806, 0.7415, 0.9692], ["O", "1a", 0.2128, 0.3907, 0.0489], ["O", "1a", 0.2538, 0.0967, 0.8964], ["O", "1a", 0.2578, 0.6347, 0.4864], ["O", "1a", 0.3302, 0.139, 0.5404], ["O", "1a", 0.3933, 0.0491, 0.2137], ["O", "1a", 0.4054, 0.5711, 0.7397], ["O", "1a", 0.4862, 0.2564, 0.6384], ["O", "1a", 0.539, 0.3233, 0.1411], ["O", "1a", 0.5556, 0.8951, 0.713], ["O", "1a", 0.5718, 0.7373, 0.4076], ["O", "1a", 0.6335, 0.4836, 0.2583], ["O", "1a", 0.6507, 0.8239, 0.0436], ["O", "1a", 0.708, 0.5503, 0.8985], ["O", "1a", 0.7399, 0.4051, 0.5723], ["O", "1a", 0.7438, 0.9656, 0.1873], ["O", "1a", 0.8304, 0.0399, 0.6489], ["O", "1a", 0.8942, 0.2509, 0.0999], ["O", "1a", 0.8978, 0.7065, 0.5557], ["O", "1a", 0.9697, 0.1852, 0.7428]], "relaxed_in": "r²SCAN+U (U = 1.7 eV on Mn, 1 eV on Cr and 1 eV on V)", "starting_structure": "a calculated one from the Materials Project"}, "ground_state": {"method": "r²SCAN+U", "program": "dft", "energy_above_hull_meV_per_atom": 72, "magnetic_order": "antiferromagnetic", "kind_of_order_is_decided_in_this_method": false}, "notes_on_the_results": {"notes": ["It was stopped before it finished.", "The remaining notes are on the crystal's structure and ground state.", "The crystal's structure is within 0.1 Å of space group R3.", "The crystal's relaxation began in space group R3 with 36 atoms in the primitive cell, and didn't keep that symmetry.", "The magnetic order is undecided, since the lowest states are too close to rank with confidence."]}, "run_times": {"this_calculation": ["r²SCAN+U relaxation in a fixed cell, 8 runs (72 atoms, 75 k-points, spin-polarised): from 10 min (9 steps) to 57 min (17 steps) on 32 vCPUs, summing to 4.3 h.", "r²SCAN+U relaxation in a fixed cell, 2 runs (72 atoms, 75 k-points, spin-polarised): 7.8 min (1 step) and 25 min (10 steps) on 16 vCPUs (Intel Xeon).", "r²SCAN+U relaxation in a fixed cell, 3 runs (72 atoms, 75 k-points, spin-polarised, 12 steps): 5.9 to 6.6 h each on 16 vCPUs (Intel Xeon), summing to 19 h.", "r²SCAN+U relaxation in a fixed cell, 9 runs (72 atoms, 75 k-points, spin-polarised): from 19 min (1 step) to 4.1 h (19 steps) on 32 vCPUs (Intel Xeon), summing to 22 h.", "r²SCAN+U single point (72 atoms, 75 k-points, spin-polarised): 7.9 min on 16 vCPUs (Intel Xeon).", "r²SCAN+U relaxation in a fixed cell, with its SCF unconverged (72 atoms, 75 k-points, spin-polarised, 5 steps): 2.1 h on 32 vCPUs (Intel Xeon).", "Together these used 1228 vCPU-hours."]}}